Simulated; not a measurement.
{"formula": "ScPdAl", "space_group": "P-62m", "property": "relaxed structure and formation energy", "method": {"name": "r²SCAN", "program": "dft", "known_error": "On alloys and other crystals with few anions or none in our tests, it missed measured formation enthalpies by 0.05 eV per atom and volumes by 1.5% on average. Its competing phases and elements may have used any of our builds. Put on one zero, their energies agreed within 0.13 meV per atom in nine of ten, but about one magnetic run in fifty ended in another state."}, "notes": ["The hull is built from a list of measured and predicted phases of these elements, in the same method. Most of those were relaxed by a learned potential and then loosely by DFT, which in a few left the potential's cell as it was.", "In our tests the cohesive energies of 22 transition metals missed by 0.4 eV per atom on average, and a compound carries its elements' errors in proportion.", "The states at the Fermi level are averaged over about 0.1 eV.", "A label such as Pd1 counts that element's sites, in the structure's order.", "The formation energy is relative to hcp Sc (ferromagnetic in r²SCAN, unlike the real metal; the moments lower that metal by about 40 meV per Sc atom), fcc Pd (ferromagnetic in r²SCAN, unlike the real metal; the moments lower that metal by about 10 meV per Pd atom) and fcc Al."], "values": {"formation_energy_eV_per_atom": -0.877, "energy_above_hull_meV_per_atom": 16, "cohesive_energy_eV_per_atom": 4.78, "band_gap_eV": 0.0, "states_at_fermi_level_per_eV_per_atom": 0.69, "unenhanced_sommerfeld_coefficient_mJ_per_K2_per_mol_of_atoms": 1.64, "density_g_per_cm3": 5.65, "volume_Å3_per_atom": 17.48, "magnetic_order": "none", "dimensions_of_bonding": 3, "is_polar": false, "nearest_neighbours_Å": {"Pd–Al": 2.56, "Sc–Pd": 2.8}, "neighbours": {"Sc": "5 Pd (4 at 2.80 and 1 at 2.95 Å), 6 Al (2 at 2.97 and 4 at 3.10 Å) and 2 Sc at 3.41 Å", "Pd1": "6 Al at 2.56 Å and 3 Sc at 2.95 Å", "Pd2": "3 Al at 2.73 Å and 6 Sc at 2.80 Å", "Al": "4 Pd (2 at 2.56 and 2 at 2.73 Å) and 6 Sc (2 at 2.97 and 4 at 3.10 Å)"}, "shortest_distances_of_other_pairs_Å": {"Al–Al": 3.32, "Pd–Pd": 3.41}, "lowest_mixture_of_other_formulas": [{"formula": "Sc6Pd5Al7", "space_group": "P6_3/mcm", "share_of_atoms": 0.75, "formation_energy_eV_per_atom": -0.864, "structure_is_by_analogy": true}, {"formula": "ScPd2Al", "space_group": "Fm-3m", "share_of_atoms": 0.167, "formation_energy_eV_per_atom": -0.965, "structure_is_from": "the Materials Project"}, {"formula": "ScPd", "space_group": "Pm-3m", "share_of_atoms": 0.083, "formation_energy_eV_per_atom": -0.908, "structure_is_from": "the Materials Project"}], "energy_above_that_mixture_meV_per_atom": 7}, "structure": {"cell": {"a": 7.304, "c": 3.406}, "sites": [["Sc", "3f", 0.4043, 0, 0], ["Pd", "1a", 0, 0, 0], ["Pd", "2d", "1/3", "2/3", 0.5], ["Al", "3g", 0.7374, 0, 0.5]], "relaxed_in": "r²SCAN", "before_relaxation": {"source": "a calculated one from the Open Quantum Materials Database", "space_group": "P-62m", "cell": {"a": 7.002, "c": 3.763}, "sites": [["Sc", "3f", 0.4115, 0, 0], ["Pd", "1a", 0, 0, 0], ["Pd", "2d", "1/3", "2/3", 0.5], ["Al", "3g", 0.7489, 0, 0.5]]}}, "notes_on_the_results": {"notes": ["DFT reaches this structure both by itself and after a learned potential has taken the relaxation's first steps. No distortion of lower symmetry was looked for, except any that an order of spins or orbitals brings, so the crystal may be unstable against one.", "The crystal lies 16 meV per atom above another structure of this formula, one built by analogy with a form of ScPdGa, in space group Pnma. That structure has a formation energy of −0.893 eV per atom and 17.5 Å³ per atom, and is listed with 12 atoms in its primitive cell. On its own mesh of k-points, that structure's gap is zero in r²SCAN.", "The relaxed crystal is itself among the listed phases, one built by analogy with a form of LuPdAl.", "No lower state came from starting with parallel or opposed spins."]}, "run_times": {"relaxation_and_ground_state": ["The learned potential PET-MAD, first guess at the structure, which DFT may not use (9 atoms): 12 s on 4 vCPUs (AMD EPYC).", "r²SCAN single point, 10 runs: from 7 s (9 atoms, 250 k-points, light settings) to 29 s (18 atoms, 5×5×5 k-mesh, spin-polarised, light settings) on 4 vCPUs (AMD EPYC), summing to 2.8 min.", "r²SCAN single point, 3 runs (18 atoms, 180 k-points, spin-polarised, light settings): 21 to 22 s each on 16 vCPUs (AMD EPYC), summing to 65 s.", "r²SCAN relaxation, 4 runs (9 atoms): from 17 s (112 k-points, 6 steps) to 64 s (360 k-points, 16 steps) on 4 vCPUs (AMD EPYC), summing to 2.2 min.", "r²SCAN relaxation (9 atoms, 686 k-points, 7 steps): 15 s on 16 vCPUs (AMD EPYC).", "r²SCAN single point with band energies (9 atoms, 432 k-points, bands at 140 k-points): 12 s on 16 vCPUs (AMD EPYC).", "Together these used 45 vCPU-minutes."]}}